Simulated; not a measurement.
{"fragment": "RuO(CH3)F3", "formula": "RuCH3OF3", "face": "Ru(0001)", "about": "Part of a network of reactions for the thermal atomic layer deposition of Ru on itself. The slab was cut from the crystal at rev-vdW-DF2's lattice (a = 2.711, c = 4.276 Å), and is 6.4 Å thick, with its lowest 50% of atoms held. In rev-vdW-DF2's tests of this slab with Cl, CO and an adatom, a finer k-mesh than the energies' moved an energy of adsorption by up to 0.01 eV (0.5%), a wider cell (where the site was the same) by 0.01 eV (0.6%), and more held layers by 0.07 eV (3.3%), where the percentages are of those energies' mean size.", "method": "Plane-wave PAW DFT. rev-vdW-DF2 made the structures and vibrations, from starts that learned potentials proposed, and r²SCAN+rVV10, optB88-vdW and RPBE are single points on those structures. optB88-vdW is close kin to rev-vdW-DF2, so their agreement shows little, and RPBE has no dispersion, so it binds large fragments too weakly. A star marks what is adsorbed. Each fragment is alone in its cell on a clean face, where a film that grows is crowded and rough. Energies are electronic, with no zero-point energy unless they say so. The slab is Ru64, with its lowest 32 atoms held, in a cell of 1.02 nm² by 25 Å, with a dipole correction. Its k-mesh is 2×2 shifted for structures and 3×3 shifted for energies, which are extrapolated from a Gaussian smearing of 0.2 eV. Each energy had a search for lower electronic states. rev-vdW-DF2's also tested for a magnet, and the other methods have spin only where it found one. Free molecules and solids were relaxed in rev-vdW-DF2 too, in cells and meshes of their own, and each method has one cutoff for them and the slab. Atoms count as bonded within 1.22 times the sum of their covalent radii plus 0.1 Å, and hollows of different stacking aren't told apart. Wavenumbers are with the slab held still, so by the reduced mass the stretch of a bond to one of its atoms is too low, by up to about half where that atom is much the lighter.", "search": "The learned potential PET-MAD relaxed 112 starts, which were made by docking it at random sites. It then tried 96 changes to the lowest. Another learned potential relaxed 144 more starts. DFT relaxed 5 of the proposed structures.", "known_errors": ["Against 9 binding energies of H, O and small molecules on Ru, Rh and Ir, derived from measurements, the mean absolute error was 0.33 eV (29% of the mean size) in rev-vdW-DF2, 0.49 (43%) in r²SCAN+rVV10, 0.33 (29%) in optB88-vdW and 0.29 (25%) in RPBE. In rev-vdW-DF2, all of them were too strong. RPBE's error is mostly that of NH₃ and two alkanes, which it binds too weakly or not at all. In rev-vdW-DF2, 7 differences between them of over 0.2 eV (0.61 on average) were 25% off, and 100% had the right sign. So rev-vdW-DF2 missed our pass mark (0.2 eV and 25%, with differences under 50% off and 85% right in sign). Trends between faces are barely tested. No measured case had a halogen, a precursor or a large ligand, or was on Mo or a compound.", "In all 26 whole reactions that were checked against tabulated enthalpies (of metal halides, carbonyls and RuO₄), all four methods put the way from the gaseous precursor to the film too far uphill, by a mean 1.6 to 1.9 eV a molecule (47% to 57% of the mean size). Their spread doesn't show this error, and how it's shared among the steps is unknown.", "A random 75 early fragments were searched again, about three times as hard and from another seed. In rev-vdW-DF2 that found a state over 0.1 eV lower (3% of a mean formation energy) in 6 of them, by at most 0.8 eV. The larger ones among them had had about 50 to 65 starts on PET-MAD, where later ones have 112."], "first_starts_that_became_something_else_on_PET-MAD": {"RuO(CH3)F2* + F*": 16, "Ru(CH3)F3* + O*": 10, "RuOF3* + CH3*": 1}, "formation_energy_eV": {"reaction": "Ru(solid) + CH4(g) + 3 HF(g) + H2O(g) → RuO(CH3)F3* + 3 H2(g)", "rev-vdW-DF2": 0.55, "r²SCAN+rVV10": 0.02, "optB88-vdW": 0.24, "RPBE": 2.27, "range": "2.25 eV, 292% of their mean size (0.53 eV without RPBE)", "signs": "too near zero to tell"}, "in_rev-vdW-DF2": {"bonded": "Ru to 3 Ru; C to 1 Ru; H to 1 Ru; F to 1 Ru (×2); O to 3 Ru", "bonds_to_the_slab_Å": {"Ru1–Ru(s)": [2.43, 2.64, 2.71], "C2–Ru(s)": [2.32], "H5–Ru(s)": [1.84], "F6–Ru(s)": [2.12], "F8–Ru(s)": [2.04], "O9–Ru(s)": [2.02, 2.09, 2.39]}, "own_bonds_Å": {"Ru1–C2": 2.03, "C2–H3": 1.1, "C2–H4": 1.1, "C2–H5": 1.2, "Ru1–F6": 2.03, "Ru1–F7": 1.9, "Ru1–F8": 2.31, "Ru1–O9": 2.13}, "bader_charge_e": -1.59, "bader_charges_e": {"Ru1": 1.21, "C2": -0.27, "H3": 0.07, "H4": 0.07, "H5": -0.02, "F6": -0.59, "F7": -0.55, "F8": -0.63, "O9": -0.87}, "work_function_eV": {"clean": 5.3, "with_it": 6.03}, "d_band_centre_of_the_bonded_atoms_when_clean_eV": -1.46, "largest_move_of_a_slab_atom_Å": 0.13, "wavenumbers_cm-1": "72 88 110 141 167 182 184 202 211 244 262 290 306 326 399 451 479 545 585 750 843 1156 1318 1471 1903 2941 3028", "poses_and_their_eV_above_it_on_the_structures_mesh": [["Ru to 3 Ru; C to 1 Ru; H to 1 Ru; F to 1 Ru (×2); O to 3 Ru", 0.0], ["Ru to 3 Ru; F to 1 Ru (×3); O to 2 Ru", 0.04], ["Ru to 3 Ru; F to 1 Ru (×3); O to 2 Ru", 0.05], ["Ru to 3 Ru; F to 1 Ru (×3); O to 1 Ru", 0.17], ["Ru to 3 Ru; F to 1 Ru (×3); O to 2 Ru", 0.21]], "structure_Å": "Ru1 0.00 0.00 2.02; C2 -0.21 1.98 2.43; H3 -1.08 2.05 3.10; H4 0.71 2.34 2.90; H5 -0.47 2.87 1.67; F6 -1.99 -0.37 2.20; F7 0.37 -0.31 3.86; F8 -0.02 -2.32 1.98; O9 2.02 0.36 1.48; Ru(s) -1.74 -0.52 0.10; Ru(s) 1.11 -0.53 -0.08; Ru(s) -0.32 1.89 0.11; Ru(s) -0.29 -2.83 0.03; Ru(s) 3.73 -0.48 0.03; Ru(s) 2.39 1.87 0.07"}, "run_times": ["a search for a fragment's poses with the learned potential PET-MAD (73 atoms): 730 s on 16 vCPUs (Intel Xeon).", "relaxations with a learned potential, and not DFT (73 atoms): 24 s on one shared H100.", "rev-vdW-DF2 relaxation of a slab, 6 runs (64 to 73 atoms): 29 to 1,033 s each on 16 vCPUs (AMD EPYC, Intel Xeon).", "rev-vdW-DF2 single point on a slab, with a search for lower electronic states, 4 runs (64 to 73 atoms): 18 to 986 s each on 16 vCPUs (AMD EPYC, Intel Xeon).", "r²SCAN+rVV10 single point on a slab, with a search for lower electronic states, 2 runs (64 to 73 atoms): 115 to 180 s each on 16 vCPUs (AMD EPYC).", "optB88-vdW single point on a slab, with a search for lower electronic states, 2 runs (64 to 73 atoms): 35 to 58 s each on 16 vCPUs (AMD EPYC).", "RPBE single point on a slab, with a search for lower electronic states, 2 runs (64 to 73 atoms): 31 to 103 s each on 16 vCPUs (AMD EPYC, Intel Xeon).", "rev-vdW-DF2 force constants of an adsorbate by finite differences in the DFT code, 2 runs (73 atoms): 330 to 789 s each on 16 vCPUs (AMD EPYC, Intel Xeon)."]}